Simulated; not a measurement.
{"formula": "K3SiTe3", "space_group": "C2/m", "property": "refractive index and optical absorption", "method": {"name": "r²SCAN+rVV10 by independent particles, moved to HSE06's gap, without excitons, local fields, phonons or spin–orbit coupling", "program": "dft", "known_error": "In our tests on 54 crystals with direct gaps over 1.2 eV, it missed the refractive index measured below the gap by 3% on average, while Abbe numbers were about a quarter too high, and absorption near the edge was often only half the measured."}, "notes": ["If p, d or f levels of Te form a band edge, spin–orbit coupling mixes them, which can brighten a weak or forbidden transition, though not one that parity forbids, and can shrink the spread between polarisations.", "The onsets share the error of HSE06's gap. In our tests on 150 semiconductors to which it gave 1 to 4 eV, HSE06 missed the measured gap by 0.3 eV on average, and was up to about 1 eV too narrow in ionic ones.", "Coordinates of k are in the reciprocal axes of the conventional cell.", "The remaining notes are on the crystal's structure and ground state.", "The gap in r²SCAN+rVV10 is typically 20 to 30% too narrow, by our tests."], "caution": "Some of these results are doubtful; see the notes after them.", "structure": {"cell": {"a": 9.602, "b": 13.567, "c": 8.82, "beta": 116.99}, "sites": [["K", "4e", 0.25, 0.25, 0], ["K", "4h", 0, 0.1579, 0.5], ["K", "4i", 0.2923, 0, 0.3249], ["Si", "4i", 0.3921, 0, 0.8605], ["Te", "4i", 0.1361, 0, 0.8783], ["Te", "8j", 0.0977, 0.3483, 0.2983]], "relaxed_in": "r²SCAN+rVV10", "starting_structure": "a measured one from the Crystallography Open Database"}, "values": {"refractive_index_at_long_wavelengths": 2.22, "electronic_permittivity": 4.94, "refractive_index_at_589_nm": 2.4, "refractive_index_at_589_nm_by_polarisation": {"at 53° from c": 2.31, "along b": 2.42, "at 26° from a": 2.46}, "birefringence_at_long_wavelengths": 0.123, "birefringence_at_589_nm": 0.15, "abbe_number": 8.3, "onset_of_direct_absorption_at_1_per_μm_eV": 2.92, "onset_above_band_gap_eV": 0.29, "onset_of_direct_absorption_at_10_per_μm_eV": 3.22, "direct_absorption_at_589_nm_per_μm": 0, "efficiency_of_an_ideal_solar_cell_0.5_μm_thick_by_direct_absorption_percent": 4.9}, "ground_state": {"method": "r²SCAN+rVV10", "program": "dft", "energy_above_hull_meV_per_atom": 0, "magnetic_order": "none"}, "notes_on_the_results": {"notes": ["Every transition is moved up by 0.43 eV, which makes the least direct gap 2.88 eV, as in HSE06. The band gap in HSE06 is 2.62 eV, and without phonons nothing is absorbed between the two.", "The transition across r²SCAN+rVV10's least direct gap, at a point near k = (0.39, 0, 0.3), is weak: its Kane energy 2|p|²/m is 0.83 eV, as a mean over polarisations. The first transition at that point whose mean Kane energy is 1 eV or more lies 0.21 eV higher.", "Some polarisation reaches 1 per μm at 2.88 eV, and at 3.03 eV all of them do, a spread of 0.15 eV. The first polarisation lies at 43° from a and the last at 12° from c, 86° apart.", "Up to 10 eV, the mean ε₂, smoothed, has peaks of 5.5 at 4.2 eV and 8.2 at 6.1 eV.", "Sunlight (AM1.5G) offers 4.8 mA/cm² above the band gap of 2.62 eV, of which a film 500 nm thick on a mirror, with no reflection at its front, absorbs 2.3 by direct transitions. With only the radiative loss of a perfect absorber with that gap, a film's efficiency would be 4.9%.", "Spin–orbit coupling, which is left out, narrows the least direct gap by 0.12 eV, and may move the onsets by as much."]}, "run_times": {"this_property": ["HSE06 single point with band energies (14 atoms, 3×3×3 k-mesh, bands at 7 k-points): 28 s on 32 vCPUs (AMD EPYC).", "r²SCAN+rVV10 single point with independent-particle optics, 2 runs (14 atoms, 36 k-points): 51 s (1 k-point for the optics, 30 empty bands) and 15 min (87 empty bands) on 4 vCPUs (AMD EPYC).", "Together these used 78 vCPU-minutes."]}}